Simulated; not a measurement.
{"formula": "Ag2CdGeS4", "space_group": "Pmn2_1", "property": "point defect", "of": {"defect": "Cd on Ag's site"}, "method": {"name": "HSE06 supercell at one k-point, with the atoms held where r²SCAN left them after a search in PBEsol, and corrected for its size", "program": "VASP 6.6.1, with our DFT code for the band gap and the permittivities, and pydefect 0.10.1 for the correction", "known_error": "This sort of defect wasn't checked systematically, but donors' levels deeper than 0.1 eV were 0.3 eV from measured ones on average, and anion vacancies' 0.5 eV."}, "notes": ["Charges from +1 to −1 were calculated, in a supercell of 48 atoms whose images lie 9.7 Å apart. There, at one mean-value k-point, away from Γ, VASP relaxed ten defect structures with PBEsol, and then, with r²SCAN, the best at each charge that the defect held. A relaxation stops, often at its first step in the second functional, once it is predicted to gain under 4 meV more in the first or 8 meV in the second, and that gain is counted. One that runs out of steps may have up to 50 meV left. The size correction (after Kumagai and Oba) uses a static permittivity of 8.6 to 9.6 by axis.", "A DX centre isn't ruled out, since the search has missed that deep state of charge −1 in other such donors. Only the nearest neighbours are listed, so longer bonds may be left out.", "A shallow level's depth isn't the hybrid's own, since the model takes its mass and permittivity from the study in r²SCAN.", "The remaining notes are on the crystal's structure and ground state.", "r²SCAN puts Cu's and Ag's filled d levels too high, so such a compound's gap is typically 0.6 to 1.1 eV too narrow, and can close."], "caution": "Some of these results are doubtful; see the notes after them.", "values": {"host_band_gap_eV": 1.76, "stable_charges": [1, 0], "further_charges_may_be_stable": true, "transition_levels": [{"charges": "+1/0", "above_valence_band_eV": 1.73, "below_conduction_band_eV": 0.03, "kind": "shallow donor"}]}, "structure": {"cell": {"a": 7.79, "b": 7.096, "c": 6.656}, "sites": [["Ag", "4b", 0.242, 0.1725, 0], ["Cd", "2a", 0, 0.3583, 0.4812], ["Ge", "2a", 0, 0.6734, 0.9847], ["S", "2a", 0, 0.3809, 0.8657], ["S", "2a", 0, 0.68, 0.319], ["S", "4b", 0.2317, 0.8308, 0.8778]], "relaxed_in": "r²SCAN", "starting_structure": "a calculated one from the Materials Project"}, "ground_state": {"method": "r²SCAN", "program": "our DFT code", "energy_above_hull_meV_per_atom": 0, "magnetic_order": "none"}, "notes_on_the_results": {"notes": ["VASP then ran HSE06 on three of the defect's structures and on the perfect cell, with the atoms held. Those are the states that were stable in r²SCAN or might become so, and the hybrid hasn't tested any other charge. The valence-band top is the perfect cell's highest level, moved by r²SCAN's step from its k-point to the true top, and the gap of 1.8 eV is HSE06's by our DFT code.", "As the Fermi level rises through the gap, the defect's charge goes from +1 to 0. (+1/0) is shallow: no deeper state of its electron was found, and a hydrogen-like model with a calculated band mass of 0.18 free-electron masses binds it by roughly 0.029 eV. No negative state was found to be stable in the gap (though the crossing (+1/−1) lies only 0.32 eV inside the conduction band).", "Counting from the valence-band top, the study from r²SCAN's energies, in the same gap, has (+1/0) shallow, about 0.029 eV from the conduction-band bottom by a hydrogen-like model.", "At a charge of +1, it has 4 S at 2.55 Å, where Ag had 4 S at 2.52 to 2.57 Å.", "Another form of this crystal is 3 meV per atom lower, so this one may be unstable to a distortion that this supercell can't hold."]}, "run_times": {"this_property": ["Our DFT code, r²SCAN single point (16 atoms, 36 k-points): 12 s on 4 vCPUs (AMD EPYC).", "Our DFT code, HSE06 single point (16 atoms, 54 k-points): 1.9 min on 16 vCPUs (AMD EPYC).", "Our DFT code, r²SCAN single point with band energies (16 atoms, 54 k-points, bands at 4 k-points): 22 s on 4 vCPUs (AMD EPYC).", "Our DFT code, r²SCAN DFPT Γ-point phonons, permittivity and Born charges with their ground state (16 atoms, 72 k-points, 294-point k-mesh for the density and further k-points of its own for the field's response): 6.5 min on 16 vCPUs (Intel Xeon).", "pydefect, finite-size charge corrections, 15 runs: 2 to 3 s each on 4 vCPUs, summing to 32 s.", "Its runs, timed or not, include those on the perfect crystal, and the semilocal search for the defect's structures."]}}